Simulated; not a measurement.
{"formula": "Ag4Au8In", "space_group": "Pmm2", "property": "electric field gradients and quadrupole couplings", "method": {"name": "r²SCAN", "program": "dft", "known_error": "In our tests on 74 crystals, 83 quadrupole couplings of various elements lay typically 10% from the measured ones, and within 25% four times in five, though small ones can be far off."}, "notes": ["Spin–orbit coupling is left out, which can move the gradients at and beside Au and In. In our tests it moved some heavy elements' by next to nothing, and Bi's in Bi₂Se₃ by over half."], "caution": "Some of these results are doubtful; see the notes after them.", "values": {"sites": null}, "structure": {"cell": {"a": 2.897, "b": 4.711, "c": 17.735}, "sites": [["Ag", "1a", 0, 0, 0], ["Ag", "1b", 0, 0.5, 0.1912], ["Ag", "1c", 0.5, 0, 0.4284], ["Ag", "1d", 0.5, 0.5, 0.6309], ["Au", "1a", 0, 0, 0.2856], ["Au", "1a", 0, 0, 0.5701], ["Au", "1b", 0, 0.5, 0.4807], ["Au", "1b", 0, 0.5, 0.9023], ["Au", "1c", 0.5, 0, 0.1421], ["Au", "1c", 0.5, 0, 0.8585], ["Au", "1d", 0.5, 0.5, 0.0485], ["Au", "1d", 0.5, 0.5, 0.3349], ["In", "1a", 0, 0, 0.7236]], "relaxed_in": "r²SCAN", "starting_structure": "a calculated one from the Alexandria database"}, "ground_state": {"method": "r²SCAN", "program": "dft", "energy_above_hull_meV_per_atom": 66, "magnetic_order": "none"}, "notes_on_the_results": {"notes": ["The gradients are for atoms at rest. Vzz is the tensor's principal value of largest size, in 10²¹ V/m², and η its asymmetry. C_Q is the size of eQVzz/h, for ¹⁹⁷Au, which has spin 3/2 and Q = +547 mb (Stone, IAEA, INDC(NDS)-0833, 2021). A site's number counts its element's sites in the structure's order. None is given as a value, since a gradient at Au didn't settle.", "At Au1, Vzz = +3.08 along c and η = 0.23, so ¹⁹⁷Au has C_Q = 40.7 MHz and its NQR line at 20.5 MHz. A coarser mesh of k-points changes it by 6%.", "At Au2, Vzz = −3.62 along b and η = 0.20, so ¹⁹⁷Au has C_Q = 47.9 MHz and its NQR line at 24.1 MHz. A coarser mesh of k-points changes it by 22%.", "The gradient at Au3 didn't settle, since its Vzz of about +1.80 changes by 0.79 on a coarser mesh of k-points.", "At Au4, Vzz = +11.4 along c and η = 0.44, so ¹⁹⁷Au has C_Q = 151 MHz and its NQR line at 78.0 MHz.", "At Au5, Vzz = −2.17 along a (towards a neighbouring Au) and η = 0.60, so ¹⁹⁷Au has C_Q = 28.7 MHz and its NQR line at 15.2 MHz. A coarser mesh of k-points changes it by 25%.", "At Au6, Vzz = −7.86 along a (towards a neighbouring Au) and η = 0.07, so ¹⁹⁷Au has C_Q = 104 MHz and its NQR line at 52.0 MHz. A coarser mesh of k-points changes it by 8%.", "At Au7, Vzz = +2.43 along c and η = 0.94, so ¹⁹⁷Au has C_Q = 32.1 MHz and its NQR line at 18.2 MHz. A coarser mesh of k-points changes it by 13%.", "At Au8, Vzz = +3.83 along c and η = 0.49, so ¹⁹⁷Au has C_Q = 50.7 MHz and its NQR line at 26.3 MHz. A coarser mesh of k-points changes it by 19%.", "By Löwdin's projections, Au4's d orbitals hold 9.79 electrons, and dxy + dx²−y² − (dxz + dyz)/2 − dz² is −0.04, with z along the axis of Vzz; Au6's d orbitals hold 9.73 electrons, and dxy + dx²−y² − (dxz + dyz)/2 − dz² is +0.02, with z along the axis of Vzz; Au8's d orbitals hold 9.79 electrons, and dxy + dx²−y² − (dxz + dyz)/2 − dz² is −0.01, with z along the axis of Vzz. These counts move charge from anions to cations, so they compare only between sites with like neighbours, and to about 0.03 electron. A positive imbalance makes Vzz more positive, but uneven p orbitals, which aren't counted, often outweigh it.", "Vzz at other sites: Ag1 +1.95, Ag2 +2.63, Ag3 +2.33, Ag4 +3.85, In +17.5.", "At another element's site that isn't called unsure, a coarser mesh of k-points may change the gradient by up to a quarter, or by 0.04 × 10²¹ V/m² where it is small."]}, "run_times": {"this_property": ["r²SCAN single point with electric field gradients, 2 runs (13 atoms, 800 eV cutoff): 70 s (364 k-points) and 2.8 min (792 k-points) on 16 vCPUs (Intel Xeon).", "r²SCAN single point (13 atoms, 364 k-points): 19 s on 16 vCPUs (AMD EPYC).", "Together these used 69 vCPU-minutes."]}}